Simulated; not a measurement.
{"step": "CC(O)O* → CO2* + C*", "face": "Mo(110)", "about": "Part of a network of reactions for the thermal atomic layer deposition of Mo on itself. The slab was cut from the crystal at rev-vdW-DF2's lattice (a = 3.149 Å), and is 6.7 Å thick, with its lowest 50% of atoms held. In rev-vdW-DF2's tests of this slab with Cl, CO and an adatom, a finer k-mesh than the energies' moved an energy of adsorption by up to 0.03 eV (1.5%), a wider cell (where the site was the same) by 0.02 eV (0.8%), and more held layers by 0.02 eV (0.9%), where the percentages are of those energies' mean size. ", "method": "Plane-wave PAW DFT in our DFT code. rev-vdW-DF2 made the structures and vibrations, from starts that learned potentials proposed, and r²SCAN+rVV10, optB88-vdW and RPBE are single points on those structures. optB88-vdW is close kin to rev-vdW-DF2, so their agreement shows little, and RPBE has no dispersion, so it binds large fragments too weakly. A star marks what is adsorbed. Each fragment is alone in its cell on a clean face, where a film that grows is crowded and rough. Energies are electronic, with no zero-point energy unless they say so. The slab is Mo64, with its lowest 32 atoms held, in a cell of 1.12 nm² by 25 Å, with a dipole correction. Its k-mesh is 2×2 shifted for structures and 3×3 for energies, which are extrapolated from a Gaussian smearing of 0.2 eV. Each energy had a search for lower electronic states. rev-vdW-DF2's also tested for a magnet, and the other methods have spin only where it found one. Wavenumbers are with the slab held still, so by the reduced mass the stretch of a bond to one of its atoms is too low, by up to about half where that atom is much the lighter. Reactants and products are each at their lowest found, and apart, from runs that aren't among those timed here. Atoms count as bonded within 1.22 times the sum of their covalent radii plus 0.1 Å, and hollows of different stacking aren't told apart.", "search": "The learned potential PET-MAD began 18 scans and 40 guesses with the bonds half made, and refined the lowest, which it also tried at 24 other places. Another learned potential climbed from 32 copies of the lowest tops. DFT tried 4 of the lowest paths, and a lower one may exist. Moves between sites and conformers are taken to be faster than the step. One calculator jumped between all these structures, which is the likely cause of any warning on its trajectory's energy.", "known_errors": ["Against 15 barriers of small molecules on Ru, Rh, Ir and NiAl, derived from measurements (three are those of functionals that match molecular beams, one of them RPBE), the mean absolute error was 0.41 eV (46% of the mean size) in rev-vdW-DF2, 0.50 (55%) in r²SCAN+rVV10, 0.35 (39%) in optB88-vdW and 0.16 (18%) in RPBE. On average rev-vdW-DF2 put the 7 from the gas 0.56 eV (77%) too low, the 5 splittings on the surface 0.29 eV (31%) too low and the 3 recombinations 0.28 eV (22%) too high. In rev-vdW-DF2, 29 differences between them of over 0.2 eV (0.87 on average) were 58% off, and 86% had the right sign. So rev-vdW-DF2 missed our pass mark (0.2 eV and 25%, with differences under 50% off and 85% right in sign). RPBE met it. Trends between faces are barely tested. No measured case had a halogen, a precursor or a large ligand, or was on Mo or a silicide.", "No measured case had B, Si, P, a bare cluster or a C–C scission, and the error in an energy of formation grows with each atom.", "A random 162 steps were searched again on PET-MAD alone, about three times as hard and from another seed. In rev-vdW-DF2 its top was over 0.1 eV lower (about 14% of a typical barrier) in 24, and that much higher in 11. Only 10 of the lower ones were converged saddles that lead to the products, and those were at most 0.5 eV lower.", "As a test of the program alone, VASP made r²SCAN+rVV10 single points on the same structures for 1099 steps of smaller fragments without spin. Its barriers differed from our DFT code's by a mean 0.004 eV (0.6% of their mean size), and by at most 0.03."], "outcome": "The top is a saddle that was converged on DFT's forces, with a negative curvature along its mode. DFT relaxations from its two sides gave the structures before and after it. Those could stop at 0.05 eV/Å, so either may be a shelf and no true minimum.", "top_above_the_reactants_eV": {"rev-vdW-DF2": 1.01, "r²SCAN+rVV10": 1.17, "optB88-vdW": 1.01, "RPBE": 0.83, "range": "0.34 eV, 34% of their mean size (0.16 eV without RPBE)"}, "reaction_energy_eV": {"rev-vdW-DF2": -0.49, "r²SCAN+rVV10": -0.52, "optB88-vdW": -0.47, "RPBE": -0.41, "range": "0.11 eV, 23% of their mean size (0.05 eV without RPBE)", "signs": "agree"}, "rates": {"about": "By transition-state theory, at kT/h over the highest in free energy of the top and the two sides, with no tunnelling, diffusion or count of equivalent paths. Where two fragments meet, a constant is per site, and is to be multiplied by both coverages. The adsorbate's atoms vibrate harmonically on a rigid slab, with imaginary modes and those under 50 cm⁻¹ raised to that, which understates the entropy of what is loosely bound.", "°C": [200, 300, 400], "forward": {"rev-vdW-DF2_zero_point_change_to_the_top_eV": -0.07, "rev-vdW-DF2_prefactor_over_the_top_at_300_°C_per_s": "4.4e+13", "log10_rate_constant_per_s": {"rev-vdW-DF2": [3.6, 5.4, 6.7], "r²SCAN+rVV10": [1.8, 4.0, 5.5], "optB88-vdW": [3.5, 5.4, 6.7], "RPBE": [5.5, 7.0, 8.1], "range": [3.7, 3.0, 2.6], "range_without_RPBE": [1.8, 1.4, 1.2]}}, "backward": {"rev-vdW-DF2_zero_point_change_to_the_top_eV": -0.03, "rev-vdW-DF2_prefactor_over_the_top_at_300_°C_per_s": "2.7e+13", "log10_rate_constant_per_s": {"rev-vdW-DF2": [-2.4, 0.4, 2.4], "r²SCAN+rVV10": [-4.3, -1.2, 1.0], "optB88-vdW": [-2.2, 0.6, 2.6], "RPBE": [0.4, 2.8, 4.4], "range": [4.7, 4.0, 3.4], "range_without_RPBE": [2.1, 1.8, 1.6]}}}, "in_rev-vdW-DF2": {"apart": {"CC(O)O*": "C to 3 Mo; C to 2 Mo; O to 2 Mo (×2)", "C*": "C to 5 Mo", "CO2*": "O to 2 Mo (×2); C to 2 Mo"}, "along_the_path": {"before": {"eV_against_the_top_on_the_structures_mesh": -1.01, "parting_C1–C2_Å": 1.46, "bonded": "C to 4 Mo; C to 2 Mo; O to 2 Mo; O to 1 Mo"}, "top": {"eV_against_the_top_on_the_structures_mesh": 0.0, "parting_C1–C2_Å": 1.91, "bonded": "C to 4 Mo; C to 2 Mo; O to 2 Mo"}, "after": {"eV_against_the_top_on_the_structures_mesh": -1.48, "parting_C1–C2_Å": 3.13, "bonded": "C to 5 Mo; C to 3 Mo; O to 2 Mo; O to 1 Mo"}}, "at_the_top": {"bonds_to_the_slab_Å": {"C1–Mo(s)": [2.03, 2.06, 2.18, 2.35], "C2–Mo(s)": [2.33, 2.67], "O3–Mo(s)": [2.14, 2.19]}, "own_bonds_Å": {"C1–C2": 1.91, "C2–O3": 1.39, "C2–O4": 1.2}, "bader_charge_e": -1.84, "bader_charges_e": {"C1": -1.04, "C2": 1.35, "O3": -1.06, "O4": -1.08}, "work_function_eV": {"clean": 4.84, "with_it": 5.37}, "d_band_centre_of_the_bonded_atoms_when_clean_eV": -0.21, "largest_move_of_a_slab_atom_Å": 0.32, "wavenumbers_cm-1": "465i 90 144 225 266 325 396 467 634 672 771 1687", "structure_Å": "C1 0.00 0.00 0.92; C2 -0.51 1.45 2.04; O3 0.45 2.41 1.74; O4 -1.00 1.26 3.12; Mo(s) -0.93 -1.57 0.03; Mo(s) -1.67 1.10 0.06; Mo(s) 1.79 -1.26 0.07; Mo(s) 1.26 1.38 0.04; Mo(s) 0.01 3.79 0.10"}}, "run_times": ["a search for a fragment's poses with the learned potential PET-MAD (68 atoms): 277 s on 16 vCPUs (AMD EPYC).", "a search for a step's saddles with the learned potential PET-MAD (68 atoms): 395 s on 16 vCPUs (Intel Xeon).", "rev-vdW-DF2 search for a saddle and its ends in our DFT code, with the learned potential PET-MAD choosing the steps, 2 runs (68 atoms): 566 to 1,419 s each on 16 vCPUs (AMD EPYC, Intel Xeon).", "rev-vdW-DF2 relaxation of a slab in our DFT code (64 atoms): 29 s on 16 vCPUs (AMD EPYC).", "rev-vdW-DF2 single point on a slab in our DFT code, with a search for lower electronic states, 3 runs (64 to 68 atoms): 20 to 293 s each on 16 vCPUs (AMD EPYC).", "r²SCAN+rVV10 single point on a slab in our DFT code, with a search for lower electronic states, 2 runs (64 to 68 atoms): 166 to 170 s each on 16 vCPUs (AMD EPYC).", "optB88-vdW single point on a slab in our DFT code, with a search for lower electronic states, 2 runs (64 to 68 atoms): 41 to 81 s each on 16 vCPUs (AMD EPYC, Intel Xeon).", "RPBE single point on a slab in our DFT code, with a search for lower electronic states, 2 runs (64 to 68 atoms): 45 to 89 s each on 16 vCPUs (AMD EPYC, Intel Xeon).", "searches for saddles and their ends with a learned potential, and not DFT (68 atoms): 12 s on one shared H100.", "rev-vdW-DF2 force constants of an adsorbate by finite differences in our DFT code (68 atoms): 389 s on 16 vCPUs (AMD EPYC)."]}